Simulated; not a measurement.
{"formula": "AgMg2InTe4", "space_group": "I-42m", "property": "point defect", "of": {"defect": "Te vacancy"}, "method": {"name": "HSE06 supercell at one k-point, with the atoms held where r²SCAN+rVV10 left them after a search in PBEsol, and corrected for its size", "program": "VASP 6.6.1, with our DFT code for the band gap and the permittivities, and pydefect 0.10.1 for the correction", "known_error": "Seven anion vacancies' levels were 0.5 eV from measured ones on average."}, "notes": ["Charges from +2 to −2 were calculated, in a supercell of 48 atoms whose images lie 12.1 Å apart. There, at one mean-value k-point, away from Γ, VASP relaxed 13 defect structures with PBEsol, and then, with r²SCAN+rVV10, the best at each charge that the defect held. A relaxation stops, often at its first step in the second functional, once it is predicted to gain under 4 meV more in the first or 8 meV in the second, and that gain is counted. One that runs out of steps may have up to 50 meV left. The size correction (after Kumagai and Oba) uses a static permittivity of 8.8 to 9.1 by axis.", "Only the nearest neighbours are listed, so longer bonds may be left out.", "The remaining notes are on the crystal's structure and ground state.", "r²SCAN+rVV10 puts Cu's and Ag's filled d levels too high, so such a compound's gap is typically 0.6 to 1.1 eV too narrow, and can close.", "With spin–orbit coupling a gap in r²SCAN+rVV10 is usually too narrow, so it needn't be nearer the real one than the gap without."], "caution": "Some of these results are doubtful; see the notes after them.", "structure": {"cell": {"a": 6.484, "c": 12.718}, "sites": [["Ag", "2a", 0, 0, 0], ["Mg", "4d", 0, 0.5, 0.25], ["In", "2b", 0, 0, 0.5], ["Te", "8i", 0.2496, 0.2496, 0.1259]], "relaxed_in": "r²SCAN+rVV10", "starting_structure": "a calculated one from the Alexandria database"}, "values": {"host_band_gap_eV": 2.06, "stable_charges": [2, 0, -1], "transition_levels": [{"charges": "+2/0", "above_valence_band_eV": 0.82, "below_conduction_band_eV": 1.23}, {"charges": "0/-1", "above_valence_band_eV": 2.05, "below_conduction_band_eV": 0.01}]}, "ground_state": {"method": "r²SCAN+rVV10", "program": "our DFT code", "energy_above_hull_meV_per_atom": 9, "magnetic_order": "none"}, "notes_on_the_results": {"notes": ["VASP then ran HSE06 on five of the defect's structures and on the perfect cell, with the atoms held. Those are the states that were stable in r²SCAN or might become so, and the hybrid hasn't tested any other charge. The valence-band top is the perfect cell's highest level, moved by r²SCAN's step from its k-point to the true top, and the gap of 2.1 eV is HSE06's by our DFT code. These values leave out spin–orbit coupling, which narrows the ground state's gap by 0.22 eV.", "As the Fermi level rises through the gap, the defect's charge goes from +2 to 0, then −1. (+2/0) lies 0.82 eV above the valence-band top and 1.23 eV below the conduction-band bottom. It takes more than one electron at once (negative U), and there the charge +1 lies 0.42 eV higher. (0/−1) lies 2.05 eV above the valence-band top and 0.01 eV below the conduction-band bottom.", "Counting from the valence-band top, the study from r²SCAN+rVV10's energies, in the same gap, has (+2/0) at 0.66 eV; (0/−1) at 1.76 eV.", "At a charge of +2, its 2 nearest Mg (at first 2.78 Å away) move about 0.75 Å outwards, its nearest Ag (at first 2.79 Å away) moves about 0.7 Å outwards, and its nearest In (at first 2.80 Å away) moves about 0.75 Å outwards. At a charge of 0, its 2 nearest Mg (at first 2.78 Å away) move by under 0.05 Å on average, its nearest Ag (at first 2.79 Å away) moves about 0.65 Å outwards, and its nearest In (at first 2.80 Å away) moves about 0.9 Å inwards. At a charge of −1, with one unpaired electron and 43% of the atoms' spin on one In and one Ag, one Ag atom nearby moves 1.5 Å towards the site, and then has 1 In at 2.88 Å, 2 Mg at 2.94 Å and 3 Te at 3.29 to 3.33 Å.", "The level (0/−1) lies so near the conduction-band bottom that the charge −1 may not be stable."]}, "run_times": {"this_property": ["Our DFT code, r²SCAN single point, 2 runs (8 atoms): 8 s (32 k-points) and 9 s (147 k-points) on 4 vCPUs.", "Our DFT code, r²SCAN single point with band energies, 3 runs (8 atoms): from 5 s (32 k-points, bands at 3 k-points) to 9 s (32 k-points, bands at 39 k-points) on 4 vCPUs, summing to 22 s.", "Our DFT code, HSE06 single point with band energies (8 atoms, 32 k-points, bands at 1 k-point): 38 s on 16 vCPUs (AMD EPYC).", "Our DFT code, r²SCAN DFPT Γ-point phonons, permittivity and Born charges with their ground state (8 atoms, 75 k-points, 7×7×7 k-mesh for the density and further k-points of its own for the field's response): 67 s on 16 vCPUs (AMD EPYC).", "pydefect, finite-size charge corrections, 18 runs: 2 to 3 s each on 4 vCPUs, summing to 40 s.", "Its runs, timed or not, include those on the perfect crystal, and the semilocal search for the defect's structures."]}}